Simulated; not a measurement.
{"formula": "Cu3Ga3Te4Se2", "space_group": "C2", "property": "point defect", "of": {"defect": "Co on Cu's site", "site": ["Cu", "4c", 0.1253, 0.5145, 0.3844]}, "method": {"name": "r²SCAN+rVV10 supercell at one k-point, searched from several starting structures in PBEsol, corrected for its size, and set against HSE06's band edges", "program": "VASP 6.6.1, with our DFT code for the band edges and the permittivity, and pydefect 0.10.1 for the correction", "known_error": "Twenty-nine levels of Ti to Cu, nearly all in tetrahedral semiconductors, were 0.2 eV from measured ones on average, but both in gaps of over 3.5 eV were 0.8 too high; formation energies were 0.5 eV off for Schottky and Frenkel pairs, nearly all in halides, and a like calculation of neutral oxygen vacancies was 0.8 eV off."}, "notes": ["Charges from +4 to −2 were calculated, in a supercell of 96 atoms whose images lie 11.7 Å apart. There, at one mean-value k-point, away from Γ, VASP relaxed 39 defect structures with PBEsol, and then, with r²SCAN+rVV10, the best at each charge that the defect held. A relaxation stops, often at its first step in the second functional, once it is predicted to gain under 4 meV more in the first or 8 meV in the second, and that gain is counted. One that runs out of steps may have up to 50 meV left. The size correction (after Kumagai and Oba) uses a static permittivity of 12.6 to 13.5 by axis. Of three sites it is on the one that is lowest at a charge of +2, by 0.04 and 0.07 eV in PBEsol. Its other charges were started only there, and on another site its levels may differ.", "The remaining notes are on the crystal's structure and ground state.", "r²SCAN+rVV10 puts Cu's and Ag's filled d levels too high, so such a compound's gap is typically 0.6 to 1.1 eV too narrow, and can close.", "With spin–orbit coupling a gap in r²SCAN+rVV10 is usually too narrow, so it needn't be nearer the real one than the gap without."], "caution": "Some of these results are doubtful; see the notes after them.", "values": {"host_band_gap_eV": 1.31, "stable_charges": [1, 0], "further_charges_may_be_stable": true, "transition_levels": [{"charges": "+1/0", "above_valence_band_eV": 0.44, "below_conduction_band_eV": 0.87}], "formation_energy_with_fermi_level_at_valence_band_top_eV": {"+1": 0.0, "0": 0.43, "-1": 2.1, "-2": 4.01}, "formation_energy_with_fermi_level_in_mid_gap_eV": 0.43, "growth_for_these_energies": {"favours_the_defect": "most", "chemical_potentials_from_elements_at_0_K_eV": {"Co": 0.0, "Cu": -0.12}, "in_equilibrium_with": ["the phases into which the crystal would decompose, in its place", "elemental Co", "solid CuGaSe₂ from the Materials Project", "solid CuGaTe₂ from the Materials Project", "solid CoTe₂ from the Materials Project", "solid Ga₂TeSe₂ from the Materials Project"]}, "unpaired_electrons": {"+1": 3, "0": 2}, "capture_of_a_carrier": {"charge_before": 1, "captures": "electron", "zero_phonon_line_eV": 0.87, "relaxation_energy_eV": 0.14, "mean_phonon_energy_meV": 17, "huang_rhys_factor": 7.8, "classical_barrier_to_nonradiative_capture_eV": 1.0, "emission_peak_if_radiative_eV": 0.74, "emission_width_at_300_K_eV": 0.2}}, "structure": {"cell": {"a": 35.382, "b": 5.875, "c": 5.86, "beta": 99.27}, "sites": [["Cu", "4c", 0.0363, 0, 0.2854], ["Cu", "4c", 0.1253, 0.5145, 0.3844], ["Cu", "4c", 0.2057, 0.5201, 0.9399], ["Ga", "4c", 0.0385, 0.498, 0.7887], ["Ga", "4c", 0.1246, 0.9961, 0.865], ["Ga", "4c", 0.2066, 0.9907, 0.4686], ["Te", "4c", 0.0812, 0.2501, 0.5629], ["Te", "4c", 0.0811, 0.7529, 0.0913], ["Te", "4c", 0.1663, 0.2633, 0.1652], ["Te", "4c", 0.2499, 0.2538, 0.7637], ["Se", "2a", 0, 0.2501, 0], ["Se", "2b", 0, 0.7478, 0.5], ["Se", "4c", 0.1649, 0.7494, 0.6637]], "relaxed_in": "r²SCAN+rVV10", "starting_structure": "a calculated one from the Materials Project"}, "ground_state": {"method": "r²SCAN+rVV10", "program": "our DFT code", "energy_above_hull_meV_per_atom": 17, "magnetic_order": "none"}, "notes_on_the_results": {"notes": ["Aligned by the mean electrostatic potential, HSE06's valence-band top lies 0.45 eV below r²SCAN+rVV10's, and its conduction-band bottom 0.22 eV above r²SCAN+rVV10's, whose gap is 0.64 eV with the supercell's settings. These values leave out spin–orbit coupling, which narrows the ground state's gap by 0.13 eV. Unless it is said below, a deep level stays put while those edges move, so its depth changes by that edge's shift.", "No negative state was found to be stable in the gap (though the crossing (0/−1) lies only 0.35 eV inside the conduction band).", "At a charge of +1, with three unpaired electrons and 83% of the atoms' spin on one Co, it has 1 Se at 2.40 Å and 3 Te at 2.57 Å, where Cu had 1 Se at 2.41 Å and 3 Te at 2.55 Å. At a charge of 0, with two unpaired electrons and 94% of the atoms' spin on one Co, it has 1 Se at 2.38 Å and 3 Te at 2.57 Å, where Cu had 1 Se at 2.41 Å and 3 Te at 2.55 Å.", "These energies put the crystal 17 meV per atom above its competing phases of other formulas, which is within the functional's error, so it is taken as level with them, which narrows the chemical potentials' range or fixes them.", "At a charge of +1 the defect can capture an electron from the conduction-band bottom, which frees 0.87 eV. The atoms then move, by 2.3 amu^½ Å in mass-weighted distance, and give 0.14 eV to phonons, so the emission peaks at 0.74 eV. By the forces that set off that motion, the phonons' mean energy is 17 meV, and so the Huang–Rhys factor is 7.8. That makes the band 0.11 eV wide at half its height in the cold, and 0.20 eV at 300 K. The two states' parabolas cross 1.00 eV up, which is the classical barrier to capture without light. Any error in HSE06's gap passes into these energies. Stiff modes rule the phonons' mean energy, so the Huang–Rhys factor is a lower bound. This isn't the light of a transition within Co's own d or f shells, which wasn't calculated. In our tests in GaN, this method's emission peaks were 0.15 to 0.9 eV too low.", "Where Co has a partly filled d or f shell, its levels are less sure, since r²SCAN misplaces such a shell. At a charge of +2 a state with two unpaired electrons lay lowest in PBEsol, but had some of its charge in a band. So the one that was kept, with no unpaired electrons, may be an excited state, and that charge more stable than it seems.", "These numbers aren't settled, and are only for information. With the Fermi level at the valence-band top, the formation energy came out at 3.90 eV at a charge of +4 and 0.97 eV at +2.", "The level (+1/0) lies inside r²SCAN's own valence band, and would leave the gap if it moved with that edge to HSE06's. Only the nearest neighbours are listed, so longer bonds may be left out.", "The remaining notes are on the crystal's structure and ground state.", "The ground state's band edges weren't searched for again with spin–orbit coupling, so its gap with that may be too wide."]}, "run_times": {"this_property": ["Our DFT code, r²SCAN single point (24 atoms, 20 k-points): 29 s on 4 vCPUs (AMD EPYC 9R45).", "Our DFT code, r²SCAN single point (24 atoms, 80 k-points): 26 s on 16 vCPUs (AMD EPYC).", "Our DFT code, r²SCAN single point with band energies, 3 runs (24 atoms): from 54 s (35 k-points, bands at 4 k-points) to 5.1 min (42 k-points, bands at 62 k-points) on 4 vCPUs (Intel Xeon), summing to 7.1 min.", "Our DFT code, HSE06 single point with band energies (24 atoms, 25 k-points, bands at 1 k-point): 7.7 min on 32 vCPUs (Intel Xeon).", "Our DFT code, r²SCAN DFPT Γ-point phonons, permittivity and Born charges with their ground state (24 atoms, 80 k-points, further k-points of its own for the field's response): 12 min on 16 vCPUs (AMD EPYC).", "pydefect, finite-size charge corrections, 40 runs: 2 to 4 s each on 4 vCPUs (Intel Xeon), summing to 88 s.", "Its runs, timed or not, include those on the perfect crystal, and any on an element, but not those behind its hull of competing phases."]}}